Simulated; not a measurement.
{"formula": "Co2IrSi", "space_group": "F-43m", "property": "Bader charges", "method": {"name": "r²SCAN, with Bader's analysis of the density", "program": "our DFT code", "known_error": "In our tests on over 100 crystals, our DFT code's and VASP's mean charges of an element differed by 0.01 e in the median, and by about 0.3 e at most, in perchlorates, where our DFT code's match a calculation with all the electrons."}, "notes": ["Sites are numbered by element in the order of the structure's list, and are given only where an element's atoms differ by 0.05 e or more.", "A Bader charge is not an oxidation state: in a salt it's usually smaller, and in an alloy it also counts how the atoms share the space.", "Our own script averages the atoms' charges, and gives any maximum of the density on a bond between two like atoms of a non-metal or metalloid to those atoms.", "Electrons between the atoms, as in an electride, count as an atom's unless the density has a maximum there.", "The values leave out spin–orbit coupling.", "The remaining notes are on the crystal's structure and ground state.", "r²SCAN puts the magnetic metals Cr, Fe and Co too low in energy beside many of their compounds, so one that has been made can seem unstable, most of all where that element is among its competing phases.", "r²SCAN can give a metal moments that are too large, or that the real one lacks, and can choose the wrong order."], "caution": "The crystal's structure or ground state is in some doubt; see the notes after the results.", "structure": {"cell": {"a": 5.752}, "sites": [["Co", "4a", 0, 0, 0], ["Co", "4c", 0.25, 0.25, 0.25], ["Ir", "4b", 0.5, 0.5, 0.5], ["Si", "4d", 0.75, 0.75, 0.75]], "relaxed_in": "r²SCAN", "starting_structure": "a calculated one from the Alexandria database"}, "values": {"mean_charges_e": {"Co": 0.26, "Ir": -1.41, "Si": 0.88}, "charges_of_unlike_sites_e": {"Co1": 0.15, "Co2": 0.38}, "mean_basin_volumes_Å3": {"Co": 9.9, "Ir": 18.1, "Si": 9.7}}, "ground_state": {"method": "r²SCAN", "program": "our DFT code", "energy_above_hull_meV_per_atom": 76, "magnetic_order": "ferromagnetic"}, "notes_on_the_results": {"notes": ["The remaining notes are on the crystal's structure and ground state.", "The crystal's relaxation moved far from the starting structure.", "The crystal's relaxation began in space group I-4m2 with 4 atoms in the primitive cell, and ended within 0.03 Å of the higher symmetry of space group F-43m."]}, "run_times": {"this_property": ["Our DFT code, r²SCAN single point with Bader charges (4 atoms, 4,500 k-points, spin-polarised): 3.5 min on 4 vCPUs (Intel Xeon)."]}}